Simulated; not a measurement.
{"formula": "Ti4AuSiC2", "space_group": "P-6m2", "property": "plasma frequency and Fermi velocity", "method": {"name": "r²SCAN", "program": "The DFT code and BoltzTraP2 26.3.1", "known_error": "In our tests on 28 metals, its plasma frequencies missed the measured ones by 13% in the median and were mostly too high, most of all in the magnets Fe and FeSn, at 1.7 and 2.6 times the measured."}, "notes": ["BoltzTraP2 interpolated the bands from 364 irreducible k-points. The sums over the Fermi surface are at 300 K, without spin–orbit coupling. The plasma frequency is Drude's, unscreened. All electrons are taken to have one mean free path λ, which isn't calculated. Correlations that make electrons heavier are left out."], "values": {"plasma_frequency_eV": 2.92, "rms_fermi_velocity_1e5_m_per_s": 2.76, "resistivity_times_mean_free_path_1e-16_ohm_m2": 18.7, "lowest_plasma_frequency_eV": 2.4, "highest_plasma_frequency_eV": 3.14, "resistivity_times_mean_free_path_along_best_axis_1e-16_ohm_m2": 16.7, "resistivity_times_mean_free_path_along_worst_axis_1e-16_ohm_m2": 24.4}, "structure": {"cell": {"a": 3.055, "c": 13.22}, "sites": [["Ti", "2g", 0, 0, 0.3468], ["Ti", "2h", "1/3", "2/3", 0.1702], ["Au", "1a", 0, 0, 0], ["Si", "1d", "1/3", "2/3", 0.5], ["C", "2i", "2/3", "1/3", 0.2571]], "relaxed_in": "r²SCAN", "starting_structure": "a calculated one from the Open Quantum Materials Database"}, "ground_state": {"method": "r²SCAN", "program": "dft", "energy_above_hull_meV_per_atom": 47, "magnetic_order": "none"}, "notes_on_the_results": {"notes": ["The plasma frequency is 3.14 eV in the ab plane and 2.40 along c, with a root mean square of 2.92. On their own k-mesh, these sums have 0.57 states per eV and atom at the Fermi level.", "The resistivity times λ is 16.7 × 10⁻¹⁶ Ω m² in the ab plane and 24.4 along c, with a harmonic mean of 18.7."]}, "run_times": {"this_property": ["r²SCAN single point with band energies, 2 runs (8 atoms, 507 k-points): 13 s (bands at 81 k-points) and 15 s (bands at 144 k-points) on 4 vCPUs (AMD EPYC).", "r²SCAN single point with band energies, 3 runs (8 atoms, 507 k-points): from 11 s (bands at 364 k-points) to 15 s (bands at 320 k-points) on 16 vCPUs (AMD EPYC), summing to 37 s.", "BoltzTraP2, band interpolation and Boltzmann transport, 3 runs (8 atoms, 5 bands): from 6 s (81 irreducible k-points) to 8 s (364 irreducible k-points) on 4 vCPUs (Intel Xeon), summing to 20 s.", "Together these used 13 vCPU-minutes."]}}